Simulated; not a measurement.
{"formula": "Mg2Ir2Si", "space_group": "P4/mbm", "property": "Mössbauer parameters", "of": {"nucleus": "193Ir"}, "method": {"name": "r²SCAN", "program": "dft", "known_error": "These runs use's own PAW data, which differ from the ground state's."}, "notes": ["Spin–orbit coupling is left out, which can move the gradients at and beside Ir. In our tests it moved some heavy elements' by next to nothing, and Bi's in Bi₂Se₃ by over half."], "values": {"sites": {"Ir": {"isomer_shift_mm_per_s": 0.15, "quadrupole_splitting_mm_per_s": -1.65, "Vzz_1e21_V_per_m2": -10.7, "asymmetry": 0.11, "Vzz_axis": "along c"}}}, "structure": {"cell": {"a": 6.104, "c": 4.357}, "sites": [["Mg", "4g", 0.1645, 0.6645, 0], ["Ir", "4h", 0.3512, 0.8512, 0.5], ["Si", "2b", 0, 0, 0.5]], "relaxed_in": "r²SCAN", "starting_structure": "a calculated one from the Open Quantum Materials Database"}, "ground_state": {"method": "r²SCAN", "program": "dft", "energy_above_hull_meV_per_atom": 39, "magnetic_order": "none"}, "notes_on_the_results": {"notes": ["The parameters are for atoms at rest. Velocities are for the γ ray of 73 keV. The splitting has the sign of eQVzz, for the ground level's tabulated quadrupole moment Q of +751 mb (Stone, IAEA, INDC(NDS)-0833, 2021).", "By Löwdin's projections in the DFT code, Ir's d orbitals hold 8.41 electrons, and dxy + dx²−y² − (dxz + dyz)/2 − dz² is −0.38, with z along the axis of Vzz. These counts move charge from anions to cations, so they compare only between sites with like neighbours, and to about 0.03 electron. A positive imbalance makes Vzz more positive, but uneven p orbitals, which aren't counted, often outweigh it.", "The isomer shift is against Ir metal, from the density at the nucleus by a straight line that is fitted to the measured shifts of 7 sites. So few sites make the known error itself unsure, and five of them are complex ions, which we calculated in salts of our own choice.", "The remaining notes are on the crystal's structure and ground state.", "The crystal lies 39 meV per atom above another structure of this formula, one from our own calculations in space group C2/m."]}, "run_times": {"this_property": ["r²SCAN single point with electric field gradients (10 atoms, 2,420 k-points): 2.0 min on 4 vCPUs (Intel Xeon).", "r²SCAN single point with electric field gradients on a coarser k-mesh as a check (10 atoms, 1,152 k-points): 29 s on 4 vCPUs (Intel Xeon).", "r²SCAN single point (10 atoms, 512 k-points): 27 s on 4 vCPUs (Intel Xeon).", "Together these used 12 vCPU-minutes."]}}